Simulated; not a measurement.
{"formula": "Tl3TcF7", "space_group": "Cm", "property": "magnetic ordering temperature, exchange couplings and magnons", "method": {"name": "r²SCAN+rVV10 fit to collinear orders' energies, with a classical Monte Carlo", "program": "The DFT code and UppASD 6.0.2", "known_error": "On insulators in our tests, it came within a quarter of the measured ordering temperature for 8 of 17, and was mostly too high."}, "notes": ["The couplings are from the energies of collinear orders, with the relaxed crystal held. 10 runs were made, in cells of up to 22 atoms. The k-meshes have 24 points.", "They are fitted to E = −Σ J e·e over pairs of unit vectors, so a positive J favours parallel spins. There are 5 couplings, out to 8.1 Å, which take in those of longer bonds. They have as many terms as there are energies, so nothing tests the fit.", "The magnons are from linear spin-wave theory without anisotropy.", "The Curie–Weiss temperature is much rougher than an ordering temperature, and can have the wrong sign where couplings compete.", "A coupling's neighbours are the number of such pairs that an atom of its first site has, on average.", "With the same couplings, quantum spins S would have mean-field and Curie–Weiss temperatures (S + 1)/S times as large as these classical ones.", "The values leave out spin–orbit coupling.", "The remaining notes are on the crystal's structure and ground state.", "Without a U, the gap in r²SCAN+rVV10 of a compound with moments on an open d shell can be several times too narrow.", "r²SCAN+rVV10 can choose the wrong magnetic order, or give one to a crystal that really has none."], "caution": "Some of these results are doubtful; see the notes after them.", "structure": {"cell": {"a": 8.418, "b": 8.11, "c": 6.884, "beta": 118.25}, "sites": [["Tl", "2a", 0, 0, 0], ["Tl", "4b", 0.0006, 0.2523, 0.5341], ["Tc", "2a", 0.5046, 0, 0.0552], ["F", "2a", 0.0357, 0, 0.36], ["F", "2a", 0.3638, 0, 0.214], ["F", "2a", 0.65, 0, 0.9067], ["F", "4b", 0.1523, 0.3271, 0.2563], ["F", "4b", 0.3507, 0.1706, 0.8594]], "relaxed_in": "r²SCAN+rVV10", "starting_structure": "a calculated one from the Alexandria database"}, "values": {"neel_temperature_K": 1.3, "mean_field_temperature_K": 2.4, "curie_weiss_temperature_K": -4.8, "model_keeps_the_order": true, "magnon_bandwidth_meV": 0.63, "fastest_magnon_speed_km_per_s": 0.4, "slowest_magnon_speed_km_per_s": 0.09, "mean_spins_with_what_they_induce_μB": {"Tc": 3.0}, "chief_couplings": [{"pair": "Tc–Tc", "distance_Å": 5.84, "neighbours": 4, "spins": "opposed", "J_meV": -0.16}, {"pair": "Tc–Tc", "distance_Å": 6.88, "neighbours": 2, "spins": "opposed", "J_meV": -0.11}, {"pair": "Tc–Tc", "distance_Å": 7.36, "neighbours": 4, "spins": "parallel", "J_meV": -0.05}, {"pair": "Tc–Tc", "distance_Å": 7.96, "neighbours": 2, "spins": "opposed", "J_meV": -0.03}, {"pair": "Tc–Tc", "distance_Å": 8.11, "neighbours": 2, "spins": "parallel", "J_meV": -0.05}]}, "ground_state": {"method": "r²SCAN+rVV10", "program": "dft", "energy_above_hull_meV_per_atom": 35, "magnetic_order": "antiferromagnetic"}, "notes_on_the_results": {"notes": ["All of one atom's couplings add up to: Tc +0.63 meV. In such a sum each counts as positive where it favours this order. In the model, parallel spins lie 0.94 meV per spin above this order, with the structure held.", "In the model this order is stable against every small turn, so no spiral, canting or other order lies lower.", "Couplings that oppose this order cancel 33% of those that favour it. The Monte Carlo's figure is sensitive to errors in that share."]}, "run_times": {"this_property": ["r²SCAN+rVV10 single point, 10 runs (22 atoms, 24 k-points, spin-polarised): 5 to 19 s each on 16 vCPUs, summing to 1.8 min.", "UppASD, classical Heisenberg Monte Carlo temperature scan with the model's ground state and spin waves (2 spins and 14 couplings per cell, supercells of some thousands of spins): 22 s on 16 vCPUs (Intel Xeon).", "Together these used 34 vCPU-minutes."]}}